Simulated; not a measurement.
{"formula": "La2CoSi2", "space_group": "C2/m", "property": "orbital make-up of the electronic states", "method": {"name": "r²SCAN, with Löwdin's projections of the states", "program": "our DFT code", "known_error": "In our tests on 61 crystals, our DFT code and VASP agreed within 0.05 eV on a centre and 1 point on a share nine times in ten, but another choice of orbitals often changes a share by 10 to 60% of itself, and typically moves a centre by 0.1 eV, or by 0.3 for an early metal's d and 0.7 for a metal's p."}, "notes": ["Our DFT code projects the states on free atoms' orbitals, made orthogonal by Löwdin's method, and our own script averages over energy, so counts and shares are approximate.", "A shell's centre is the mean energy of the middle 80% of its filled states, over all its element's atoms, and its marks are the means around their 10% and 90% points. Its count includes its share of the bonds, so a formally empty shell has one too.", "Energies are from the Fermi level, and states are counted down to −12 eV, or −17 for La 5d and Si 3p. A shell may have gaps between its marks, so its centre is a mean and needn't be a level. Weight in a distant band can pull a mark far out, and the centre too.", "Densities of states are of both spins, and are converged to about 5%, except beside narrow peaks and in dips. Those at the Fermi level are averaged over about 0.1 eV, so beside a steep edge they take in its tail.", "The rest of the states lies in shells that aren't named, such as most elements' outer s, or in no orbital, as between the atoms. Most metals' empty p shells aren't projected on, so their neighbours' counts and shares take in part of that weight.", "The d shell of La is wide enough to take in part of the neighbours' states, so its weight in the filled states and at the Fermi level can be too high.", "The f shell of La is empty in the free atom, so its count is mixed in from other states, and its weight in the filled states and at the Fermi level depends much on the projection.", "The remaining notes are on the crystal's structure and ground state.", "r²SCAN puts the magnetic metals Cr, Fe and Co too low in energy beside many of their compounds, so one that has been made can seem unstable, most of all where that element is among its competing phases.", "r²SCAN can give a metal moments that are too large, or that the real one lacks, and can choose the wrong order."], "caution": "The crystal's structure or ground state is in some doubt; see the notes after the results.", "structure": {"cell": {"a": 11.199, "b": 4.247, "c": 10.871, "beta": 118.38}, "sites": [["La", "4i", 0.1137, 0, 0.4055], ["La", "4i", 0.2929, 0, 0.8558], ["Co", "4i", 0.4612, 0, 0.1998], ["Si", "4i", 0.0387, 0, 0.9117], ["Si", "4i", 0.403, 0, 0.3819]], "relaxed_in": "r²SCAN", "starting_structure": "a guess, made by putting other elements into a known structure and scaling its cell"}, "values": {"filled_shells": {"La 5d": {"electrons_per_atom": 2.2, "centre_eV": -2.16, "lower_mark_eV": -6.7, "upper_mark_eV": -0.4}, "La 4f": {"electrons_per_atom": 0.2, "centre_eV": -1.42, "lower_mark_eV": -4.2, "upper_mark_eV": -0.3}, "Co 3d": {"electrons_per_atom": 7.8, "centre_eV": -1.97, "lower_mark_eV": -3.2, "upper_mark_eV": -0.7}, "Si 3p": {"electrons_per_atom": 3.0, "centre_eV": -2.35, "lower_mark_eV": -5.4, "upper_mark_eV": -0.7}}, "states_at_the_fermi_level_per_eV_per_atom": 0.35, "mean_states_per_eV_per_atom_in_ranges_from_the_fermi_level": {"−1.5 to 0 eV": 0.93, "−0.3 to 0 eV": 0.55, "0 to 0.3 eV": 0.57, "0 to 1.5 eV": 0.67}, "shares_at_the_fermi_level_percent": {"La 5d": 40, "Co 3d": 27, "Si 3p": 19, "La 4f": 5, "the rest": 9}, "states_at_the_fermi_level_per_eV_per_atom_of_its_element": {"La 5d": 0.35, "La 4f": 0.041, "Co 3d": 0.47, "Si 3p": 0.17}}, "ground_state": {"method": "r²SCAN", "program": "our DFT code", "energy_above_hull_meV_per_atom": 86, "magnetic_order": "antiferromagnetic"}, "notes_on_the_results": {"notes": ["Within 1.5 eV of the Fermi level the density of states, per eV and atom and averaged over about 0.1 eV, is highest (1.25) at −1.10 eV. Within 1.5 eV of the Fermi level it is lowest (0.35) at the Fermi level.", "The remaining notes are on the crystal's structure and ground state.", "Another structure of this formula, one built by analogy in space group C2/m too but with its atoms arranged differently, lies 6 meV per atom below the crystal.", "In its magnetic order, a distortion shifts atoms by up to 0.02 Å, which is averaged out in the structure that is given."]}, "run_times": {"this_property": ["Our DFT code, r²SCAN single point with density of states (20 atoms, 140 k-points, 756-point k-mesh for the density of states, spin-polarised): 12 min on 16 vCPUs (Intel Xeon)."]}}